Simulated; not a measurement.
{"material": "amorphous SiO₂/largely crystalline HfO₂ with an oxide layer of 75% Sc and 25% Y", "family": "dipole layers between amorphous silica and largely crystalline hafnia", "design": {"dopant": "Y", "codopant": "Sc", "share": 75}, "added_cations_1e14_per_cm2": {"Sc": 5.44, "Y": 1.81}, "method": "Learned potentials made this structure. NEP89 quenched the two films, and PET-MAD relaxed them, and then, with every mass set to 25 u, melted the middle of the stack at 5000 K, held it at 3200 K for 4.5 ps, cooled it to 1400 K in 9 ps and then to 100 K, and relaxed it. r²SCAN at 500 eV (PAW, Γ point, dipole correction) then relaxed it for up to 12 steps, towards 0.12 eV/Å. Atoms tagged 0 stayed where the potentials put them, and those tagged 2 moved as one body. The undoped stacks' and crystalline oxides' values were calculated beforehand in the DFT code, with the same PAW files. A threshold shift is the vacuum step of a blank, which is the same stack with a layer of HfO₂, less this stack's.", "check_against_measurements": "This method missed its check: for six elements, differences between mean shifts were 0.32 V off, where 0.25 was allowed and predicting no change gives 0.44. That supports a large change's direction, and not its size. The other quantities are unchecked. Measured with Sc alone, in other stacks: −0.05 V for a whole film of its oxide, with fixed charge taken out (Adachi et al., ECS Transactions 11(4), 157, 2007). Measured with Y alone, in other stacks: −0.14 V for 0.1 nm of its oxide, and −0.22 V for 0.7 nm (Zheng et al., IEEE Transactions on Electron Devices, 2022).", "limits": "There is no silicon channel, gate metal or fixed charge, and the layer was put at the interface by hand. The potentials have no explicit long-range electrostatics. PET-MAD's energies favour large dipoles more than r²SCAN's do, so it probably exaggerates differences between layers. The slab's free faces can set its gap. The melt's height is fixed by an assumed volume for each oxide, which the added thickness mostly repeats.", "note": "This is one small glass. Its step scatters from glass to glass by 0.6 to 1.2 V, depending on the layer, so only the mean of many is a prediction. A state's shares are as the DFT code divides it among the atoms, and another division would give other shares.", "zero_of_the_shifts": "The blank only adds HfO₂ to HfO₂, which should shift nothing, yet its vacuum step lies 0.26 ± 0.05 V from that of the stack with no layer, for an unknown cause. So the zero of these shifts is unsure by about that much, and those from the blank were mostly more negative than the measured ones. This layer's mean shift is negative from the blank and positive from the stack with no layer, so the calculation doesn't show which way it moves a threshold.", "threshold_shift_of_all_cells_V": {"mean": -0.136, "standard_error": 0.066, "cells": 128, "mean_from_the_stack_with_no_layer": 0.129}, "r2SCAN": {"vacuum_step_hafnia_less_silica_eV": -0.749, "slab_gap_eV": 4.156, "highest_filled_state_shares": {"O": 0.95, "Si": 0.0, "Hf": 0.04, "Sc": 0.01, "Y": 0.0}, "lowest_empty_state_shares": {"O": 0.27, "Si": 0.01, "Hf": 0.08, "Sc": 0.63, "Y": 0.01}, "threshold_shift_V": -0.668, "largest_force_left_eV_per_angstrom": 0.066, "dopants": {"Sc": {"effective_coordination_number": 5.29, "oxygen_bond_angstrom": 2.095, "share_of_its_oxygens_on_Si": 0.48, "share_of_its_oxygens_on_Hf": 0.56}, "Y": {"effective_coordination_number": 4.68, "oxygen_bond_angstrom": 2.227, "share_of_its_oxygens_on_Si": 0.5, "share_of_its_oxygens_on_Hf": 0.4}}, "Si_O_Si_bridges": 43, "oxygens_on_one_Si": 11, "O_O_bonds": 0}, "structure_from_the_learned_potentials": {"cell_angstrom": [10.5, 10.5, 29.0], "elements": "O O O O O O Si O O O O O Si Si O O Si O O Si O O Si Si O O O Si O Si Si O O O O O Si O O O Si O O Si Si Si O Si Si Si Si Si O O Si Si O O O O O Si O O Si O O O O O O O Hf O Hf Hf O Hf Hf Hf O Hf O O O O O O O Hf Hf O Hf Hf O O O O Hf O O O Hf O O O O Hf O O O O O Hf O O O Hf Hf Hf O Hf O O O Hf Hf O O O O O O O O O O Hf Hf O O O Hf O O Sc Sc O O O O Sc O Sc O O O O O Y Sc Y Sc O", "tags": "11011101000011110100001111110101011001101010001011111001111110011000000121112121222212212121211121221121211211122111211112222122112212222121112211111111111111111111", "positions_angstrom": [[8.793, 4.0, 11.81], [2.384, 1.214, 12.661], [5.738, 10.232, 6.511], [3.793, 5.79, 13.499], [2.208, 3.984, 12.215], [4.589, 2.087, 10.418], [6.43, 6.566, 7.74], [7.062, 5.863, 12.809], [1.25, 0.537, 7.624], [0.655, 1.933, 5.504], [3.642, 8.702, 6.95], [6.142, 5.999, 9.261], [9.978, 6.006, 15.268], [4.948, 6.541, 10.201], [10.07, 1.294, 9.281], [5.629, 0.688, 12.453], [0.728, 7.141, 8.141], [2.196, 1.785, 9.706], [9.621, 7.134, 5.594], [8.644, 1.46, 8.479], [10.139, 5.967, 7.898], [3.02, 0.403, 5.831], [2.952, 5.442, 12.139], [9.08, 1.037, 13.714], [7.847, 8.526, 12.405], [8.648, 1.429, 12.171], [10.05, 7.735, 12.24], [2.722, 2.733, 13.122], [0.461, 9.756, 5.399], [6.655, 7.459, 12.488], [0.999, 1.764, 8.661], [4.085, 5.394, 10.951], [2.16, 6.698, 7.488], [0.818, 7.478, 9.758], [6.553, 3.065, 11.708], [4.944, 6.432, 7.025], [1.363, 0.512, 6.008], [7.92, 2.372, 9.652], [9.802, 10.048, 13.668], [7.773, 0.113, 8.253], [3.604, 0.958, 9.816], [8.379, 9.39, 6.082], [8.492, 4.07, 19.734], [7.14, 9.61, 7.139], [4.124, 10.233, 6.889], [3.674, 7.267, 7.66], [0.636, 5.042, 15.896], [10.28, 2.947, 6.489], [0.904, 7.782, 11.373], [9.197, 8.492, 13.498], [2.764, 10.12, 12.291], [8.055, 2.644, 11.255], [10.055, 2.12, 14.399], [0.056, 8.493, 7.545], [9.87, 8.713, 6.092], [5.284, 2.107, 11.876], [7.753, 1.028, 14.7], [1.906, 6.621, 11.922], [4.39, 2.946, 13.024], [9.479, 5.3, 13.895], [8.087, 8.6, 14.808], [9.252, 5.818, 6.542], [8.962, 2.128, 7.027], [5.68, 7.532, 11.225], [8.21, 4.688, 13.165], [9.746, 4.379, 5.898], [3.961, 7.389, 9.255], [6.796, 8.162, 7.803], [7.65, 5.815, 6.947], [4.055, 0.388, 8.382], [0.745, 3.134, 7.804], [3.576, 10.249, 10.875], [5.214, 6.645, 22.071], [1.784, 4.172, 19.529], [5.24, 10.315, 17.493], [8.434, 5.484, 18.252], [5.213, 2.761, 23.544], [6.912, 8.167, 19.475], [3.463, 4.057, 23.174], [1.901, 0.402, 18.315], [1.714, 2.762, 23.547], [6.965, 9.308, 23.172], [10.464, 0.279, 21.786], [6.964, 2.808, 21.59], [5.247, 9.4, 19.323], [5.216, 8.014, 23.542], [5.213, 10.454, 23.596], [5.226, 1.111, 15.778], [3.462, 2.807, 21.589], [1.705, 5.664, 18.005], [3.464, 9.308, 23.172], [8.758, 9.385, 19.68], [6.961, 4.058, 23.174], [10.393, 3.181, 19.477], [7.252, 9.359, 17.633], [10.32, 4.809, 18.245], [3.464, 0.28, 21.782], [5.458, 6.203, 15.659], [8.712, 6.644, 22.072], [10.467, 8.058, 21.586], [3.75, 1.494, 18.064], [8.67, 1.572, 19.904], [10.464, 9.305, 23.173], [1.669, 1.689, 19.851], [3.465, 5.53, 21.785], [1.698, 6.845, 19.858], [5.236, 1.752, 20.044], [1.713, 6.644, 22.07], [10.088, 2.096, 17.754], [7.062, 4.055, 17.536], [5.179, 4.168, 19.258], [8.714, 8.013, 23.543], [8.713, 10.454, 23.601], [6.842, 2.846, 19.42], [5.267, 8.942, 16.011], [3.25, 9.476, 17.719], [10.465, 2.805, 21.592], [8.731, 0.336, 18.308], [0.079, 8.321, 19.453], [3.514, 3.006, 19.48], [3.456, 9.417, 13.582], [5.215, 1.394, 22.072], [3.465, 8.057, 21.587], [1.713, 5.203, 23.597], [5.213, 5.204, 23.599], [5.066, 5.183, 17.435], [1.714, 1.394, 22.074], [8.715, 2.763, 23.547], [6.695, 6.701, 17.986], [3.179, 4.061, 17.432], [8.71, 5.204, 23.6], [6.962, 5.53, 21.784], [1.772, 9.391, 19.749], [6.967, 8.058, 21.587], [1.713, 8.012, 23.541], [6.966, 0.282, 21.784], [1.715, 10.453, 23.6], [3.534, 8.102, 19.438], [10.463, 4.058, 23.176], [2.444, 7.373, 15.783], [5.235, 7.029, 20.063], [8.721, 6.865, 19.772], [8.716, 1.395, 22.075], [10.461, 5.53, 21.786], [10.294, 7.549, 14.702], [6.828, 2.515, 15.918], [3.954, 7.642, 14.682], [2.358, 2.994, 14.667], [5.133, 3.693, 15.829], [1.502, 9.241, 11.777], [5.778, 7.896, 13.743], [6.953, 7.681, 16.103], [7.31, 3.835, 14.248], [0.575, 2.79, 15.851], [0.466, 7.366, 17.691], [6.969, 1.436, 17.809], [8.686, 6.183, 16.28], [3.631, 6.541, 18.084], [0.055, 9.925, 17.854], [6.078, 10.089, 14.168], [3.583, 2.337, 16.176], [1.019, 8.78, 16.027], [5.44, 4.807, 14.171], [1.768, 1.183, 16.404]]}, "structure_after_r2SCAN": {"cell_angstrom": [10.5, 10.5, 29.0], "elements": "O O O O O O Si O O O O O Si Si O O Si O O Si O O Si Si O O O Si O Si Si O O O O O Si O O O Si O O Si Si Si O Si Si Si Si Si O O Si Si O O O O O Si O O Si O O O O O O O Hf O Hf Hf O Hf Hf Hf O Hf O O O O O O O Hf Hf O Hf Hf O O O O Hf O O O Hf O O O O Hf O O O O O Hf O O O Hf Hf Hf O Hf O O O Hf Hf O O O O O O O O O O Hf Hf O O O Hf O O Sc Sc O O O O Sc O Sc O O O O O Y Sc Y Sc O", "tags": "11011101000011110100001111110101011001101010001011111001111110011000000121112121222212212121211121221121211211122111211112222122112212222121112211111111111111111111", "positions_angstrom": [[8.838, 4.041, 11.701], [2.345, 1.222, 12.597], [5.738, 10.232, 6.511], [3.836, 5.758, 13.418], [2.196, 3.998, 12.108], [4.61, 2.094, 10.354], [6.43, 6.566, 7.74], [7.198, 5.942, 12.702], [1.25, 0.537, 7.624], [0.655, 1.933, 5.504], [3.642, 8.702, 6.95], [6.142, 5.999, 9.261], [10.072, 6.083, 15.15], [4.957, 6.552, 10.189], [10.069, 1.291, 9.277], [5.674, 0.698, 12.365], [0.728, 7.141, 8.141], [2.196, 1.785, 9.702], [9.621, 7.134, 5.594], [8.644, 1.46, 8.479], [10.139, 5.967, 7.898], [3.02, 0.403, 5.831], [2.961, 5.446, 12.081], [9.146, 1.078, 13.589], [7.878, 8.638, 12.314], [8.665, 1.463, 12.065], [10.037, 7.718, 12.163], [2.712, 2.747, 13.011], [0.461, 9.756, 5.399], [6.737, 7.514, 12.394], [0.999, 1.764, 8.661], [4.101, 5.387, 10.903], [2.16, 6.698, 7.488], [0.828, 7.461, 9.739], [6.562, 3.111, 11.664], [4.944, 6.432, 7.025], [1.363, 0.512, 6.008], [7.91, 2.417, 9.594], [9.87, 10.097, 13.542], [7.773, 0.113, 8.253], [3.604, 0.962, 9.805], [8.379, 9.39, 6.082], [8.517, 4.074, 19.552], [7.14, 9.61, 7.139], [4.124, 10.233, 6.889], [3.674, 7.267, 7.66], [0.72, 5.11, 15.79], [10.28, 2.947, 6.489], [0.91, 7.783, 11.337], [9.248, 8.549, 13.41], [2.72, 10.126, 12.251], [8.065, 2.697, 11.19], [10.119, 2.183, 14.229], [0.056, 8.493, 7.545], [9.87, 8.713, 6.092], [5.312, 2.116, 11.805], [7.841, 1.043, 14.594], [1.941, 6.658, 11.902], [4.38, 2.934, 12.927], [9.619, 5.334, 13.78], [8.152, 8.632, 14.704], [9.252, 5.818, 6.542], [8.962, 2.128, 7.027], [5.7, 7.565, 11.177], [8.325, 4.754, 13.07], [9.746, 4.379, 5.898], [3.961, 7.389, 9.255], [6.796, 8.162, 7.803], [7.65, 5.815, 6.947], [4.055, 0.388, 8.382], [0.745, 3.134, 7.804], [3.579, 10.253, 10.865], [5.237, 6.646, 21.854], [1.834, 4.184, 19.287], [5.248, 10.31, 17.326], [8.456, 5.48, 18.082], [5.236, 2.762, 23.327], [6.929, 8.168, 19.273], [3.486, 4.058, 22.957], [1.928, 0.403, 18.143], [1.737, 2.763, 23.33], [6.988, 9.309, 22.955], [10.487, 0.279, 21.569], [6.986, 2.808, 21.373], [5.246, 9.393, 19.133], [5.239, 8.014, 23.325], [5.236, 10.455, 23.379], [5.279, 1.088, 15.605], [3.485, 2.808, 21.372], [1.737, 5.697, 17.724], [3.487, 9.309, 22.955], [8.79, 9.394, 19.48], [6.984, 4.058, 22.957], [10.439, 3.221, 19.28], [7.262, 9.358, 17.459], [10.352, 4.878, 18.106], [3.487, 0.28, 21.566], [5.525, 6.177, 15.483], [8.735, 6.645, 21.855], [10.49, 8.059, 21.369], [3.769, 1.477, 17.865], [8.708, 1.571, 19.685], [10.487, 9.306, 22.956], [1.69, 1.711, 19.65], [3.488, 5.531, 21.568], [1.722, 6.862, 19.644], [5.27, 1.742, 19.822], [1.736, 6.644, 21.853], [10.137, 2.153, 17.542], [7.112, 4.039, 17.34], [5.22, 4.157, 19.058], [8.737, 8.014, 23.326], [8.736, 10.455, 23.384], [6.881, 2.829, 19.222], [5.286, 8.914, 15.867], [3.241, 9.451, 17.502], [10.488, 2.806, 21.375], [8.761, 0.32, 18.107], [0.117, 8.33, 19.239], [3.539, 3.019, 19.267], [3.364, 9.398, 13.549], [5.238, 1.395, 21.855], [3.488, 8.058, 21.37], [1.736, 5.204, 23.38], [5.236, 5.204, 23.382], [5.101, 5.162, 17.251], [1.736, 1.395, 21.857], [8.738, 2.764, 23.33], [6.716, 6.69, 17.799], [3.234, 4.035, 17.212], [8.733, 5.204, 23.383], [6.985, 5.531, 21.568], [1.794, 9.414, 19.565], [6.99, 8.059, 21.37], [1.736, 8.013, 23.324], [6.989, 0.283, 21.567], [1.738, 10.454, 23.383], [3.548, 8.078, 19.234], [10.486, 4.059, 22.959], [2.502, 7.289, 15.648], [5.26, 7.026, 19.848], [8.738, 6.882, 19.568], [8.739, 1.396, 21.858], [10.484, 5.531, 21.569], [10.381, 7.625, 14.6], [6.891, 2.52, 15.781], [4.018, 7.608, 14.572], [2.37, 3.038, 14.55], [5.192, 3.667, 15.642], [1.462, 9.266, 11.7], [5.849, 7.919, 13.652], [6.987, 7.667, 15.945], [7.424, 3.893, 14.14], [0.625, 2.784, 15.726], [0.549, 7.426, 17.468], [6.997, 1.427, 17.618], [8.752, 6.213, 16.126], [3.676, 6.513, 17.897], [0.089, 9.954, 17.651], [6.179, 10.102, 14.06], [3.635, 2.315, 15.983], [1.221, 8.862, 15.84], [5.517, 4.774, 14.012], [1.802, 1.133, 16.197]]}, "run_times": ["melt and quench of 2 cells with the learned potential PET-MAD, 64 runs (164 atoms): 3,015 to 5,520 s each on 4 vCPUs (AMD EPYC, Intel Xeon).", "r²SCAN relaxation, 128 runs (164 atoms): 101 to 997 s each on 16 vCPUs (AMD EPYC, Intel Xeon).", "HSE06 single point, 4 runs (164 atoms): 421 to 898 s each on 16 vCPUs (AMD EPYC, Intel Xeon)."]}